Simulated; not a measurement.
{"formula": "BaCaNiZn", "space_group": "R3m", "property": "electric field gradients and quadrupole couplings", "method": {"name": "r²SCAN+rVV10", "program": "our DFT code", "known_error": "In our tests on 74 crystals, 83 quadrupole couplings of various elements lay typically 10% from the measured ones, and within 25% four times in five, though small ones can be far off."}, "notes": ["The gradients are for atoms at rest. Vzz is the tensor's principal value of largest size. A coupling is the size of eQVzz/h, for the isotope's tabulated quadrupole moment Q (Stone, IAEA, INDC(NDS)-0833, 2021).", "The gradient at Ni is less sure than the known error says. In our repeats of gradients over 0.3 × 10²¹ V/m² that passed our other checks, our DFT code's and VASP's sizes differed by over a quarter at 17 of 48 sites of Ni and 12 of 44 of Ir, against 4% of all others."], "caution": "Some of these results are doubtful; see the notes after them.", "structure": {"cell": {"a": 4.229, "c": 23.383}, "sites": [["Ba", "3a", 0, 0, 0], ["Ca", "3a", 0, 0, 0.1717], ["Ni", "3a", 0, 0, 0.4273], ["Zn", "3a", 0, 0, 0.7623]], "relaxed_in": "r²SCAN+rVV10", "starting_structure": "a calculated one from the Alexandria database"}, "values": {"sites": {"Ba": {"Vzz_1e21_V_per_m2": -9.12, "asymmetry": 0.0, "isotope": "137Ba", "quadrupole_coupling_size_MHz": 52.1, "highest_NQR_line_MHz": 26.0}, "Ca": {"Vzz_1e21_V_per_m2": 0.32, "asymmetry": 0.0, "isotope": "43Ca", "quadrupole_coupling_size_MHz": 0.312, "highest_NQR_line_MHz": 0.067}, "Ni": {"Vzz_1e21_V_per_m2": 2.94, "asymmetry": 0.0, "isotope": "61Ni", "quadrupole_coupling_size_MHz": 11.5, "highest_NQR_line_MHz": 5.75}, "Zn": {"Vzz_1e21_V_per_m2": 6.75, "asymmetry": 0.0, "Vzz_axis": "along c", "isotope": "67Zn", "quadrupole_coupling_size_MHz": 19.9, "highest_NQR_line_MHz": 5.98}}}, "ground_state": {"method": "r²SCAN+rVV10", "program": "our DFT code", "energy_above_hull_meV_per_atom": 60, "magnetic_order": "none"}, "notes_on_the_results": {"notes": ["At Ba, Ca and Ni, a coarser mesh of k-points may change the gradient by up to a quarter, or by 0.04 × 10²¹ V/m² where it is small."]}, "run_times": {"this_property": ["Our DFT code, r²SCAN+rVV10 single point with electric field gradients, 2 runs (4 atoms): 20 s (4,000 k-points) and 34 s (10,584 k-points) on 16 vCPUs (AMD EPYC)."]}}